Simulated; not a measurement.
{"formula": "Bi3MnS6", "space_group": "P2_1/m", "property": "lattice thermal conductivity", "of": {"temperature_K": 300}, "method": {"name": "harmonic phonons by finite displacements in r²SCAN", "program": "Our DFT code for the forces and phonopy 4.13 for the interpolation, with our own scripts for the force constants and sums", "known_error": "In our tests of r²SCAN, 11 of 136 crystals with a measured structure had an imaginary mode, and in 7 crystals whose lowest mode was at 20i to 73i cm⁻¹, VASP's lay within 9 cm⁻¹ of it."}, "notes": ["Wavevectors q are in the reciprocal axes of the conventional cell.", "The vibrations are calculated without spin–orbit coupling, which can shift them with such heavy atoms.", "The remaining notes are on the crystal's structure and ground state.", "r²SCAN can choose the wrong magnetic order, or give one to a crystal that really has none."], "caution": "Some of these results are doubtful; see the notes after them.", "values": {"conductivity_W_per_m_K": null}, "structure": {"cell": {"a": 9.739, "b": 3.939, "c": 13.117, "beta": 100.57}, "sites": [["Bi", "2e", 0.1162, 0.25, 0.1189], ["Bi", "2e", 0.3745, 0.25, 0.8719], ["Bi", "2e", 0.654, 0.25, 0.4273], ["Mn", "2e", 0.0228, 0.25, 0.617], ["S", "2e", 0.1266, 0.25, 0.472], ["S", "2e", 0.4388, 0.25, 0.0938], ["S", "2e", 0.488, 0.25, 0.6798], ["S", "2e", 0.8242, 0.25, 0.3012], ["S", "2e", 0.8488, 0.25, 0.0406], ["S", "2e", 0.8823, 0.25, 0.7407]], "relaxed_in": "r²SCAN", "starting_structure": "a calculated one from the Alexandria database"}, "ground_state": {"method": "r²SCAN", "program": "our DFT code", "energy_above_hull_meV_per_atom": 62, "magnetic_order": "antiferromagnetic"}, "notes_on_the_results": {"notes": ["No conductivity was calculated, since the Boltzmann equation needs every phonon to be real.", "There are imaginary modes at 6 of the 8 wavevectors that were calculated. The lowest calculated mode is 103i cm⁻¹ at q = (0, 0, 1/2). It has 89% of its kinetic energy on S and 10% on Mn, and moves the atoms mostly along b. S moves furthest. So the crystal would distort at 0 K, unless zero-point motion prevents it. Heat can make such a structure stable, which harmonic phonons can't show.", "The remaining notes are on the crystal's structure and ground state.", "Without a U, the gap in r²SCAN of a compound with moments on an open d shell can be several times too narrow."]}, "run_times": {"this_property": ["Our DFT code, r²SCAN single point, 161 runs (spin-polarised): from 41 s (20 atoms, 128 k-points) to 5.6 min (40 atoms, 64 k-points) on 16 vCPUs, summing to 7.5 h.", "Our DFT code, PBEsol+U single point, 4 runs (20 atoms, spin-polarised): from 9 s (12 k-points, light settings) to 21 s (24 k-points) on 4 vCPUs (AMD EPYC), summing to 61 s.", "Our DFT code, PBEsol+U single point, 2 runs (20 atoms, spin-polarised): 18 s (96 k-points) and 20 s (84 k-points) on 16 vCPUs (AMD EPYC).", "Our DFT code, PBEsol+U search for the lowest filling of the orbitals, 2 runs (20 atoms, 6 k-points, spin-polarised, light settings): 14 to 21 s each on 4 vCPUs (AMD EPYC).", "Our DFT code, PBEsol+U relaxation (20 atoms, 42 k-points, spin-polarised, 9 steps): 41 s on 16 vCPUs (AMD EPYC).", "Our DFT code, PBEsol+U single point with band energies, 3 runs (20 atoms, 84 k-points, spin-polarised): from 19 s (bands at 15 k-points) to 65 s (bands at 117 k-points) on 16 vCPUs (AMD EPYC), summing to 2.2 min.", "phonopy, phonon spectrum and thermal properties from given force constants (20 atoms): 3 s on 4 vCPUs (Intel Xeon).", "phonopy, phonon density of states from given force constants (20 atoms): 2 s on 4 vCPUs (Intel Xeon).", "Together these used 121 vCPU-hours."]}}